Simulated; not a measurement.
{"formula": "InVBr3", "space_group": "Pnma", "property": "magnetic ordering temperature, exchange couplings and magnons", "method": {"name": "r²SCAN+U+rVV10 (U = 1 eV on V) fit to collinear orders' energies, with a classical Monte Carlo", "program": "The DFT code and UppASD 6.0.2", "known_error": "On oxides and fluorides with a U it was mostly too low, and came within a quarter of the measured ordering temperature for 7 of 9 in our first test but only 1 of 11 in a second, where it gave 0.1 to 2 times the measured one, and it was far too high for a ferromagnetic iodide."}, "notes": ["The couplings are from the energies of collinear orders, with the relaxed crystal held. 10 runs were made, in cells of up to 40 atoms. The k-meshes have 10 to 20 points.", "The Curie–Weiss temperature is much rougher than an ordering temperature, and can have the wrong sign where couplings compete.", "A coupling's neighbours are the number of such pairs that an atom of its first site has, on average.", "The model lacks the coupling between spins two steps apart along a row of neighbours that repeats every 3.92 Å. Where other fits of ours had such a coupling, it made 23 of 149 otherwise stable orders unstable, so a spiral isn't ruled out for the crystal.", "With the same couplings, quantum spins S would have mean-field and Curie–Weiss temperatures (S + 1)/S times as large as these classical ones.", "With a U the couplings and magnons may still be too strong. Classical spins order too low, which can hide that in the temperature.", "The remaining notes are on the crystal's structure and ground state.", "In our tests on five chlorides and bromides, the gap in r²SCAN with a U was up to 1.5 eV too narrow.", "r²SCAN+U+rVV10 can choose the wrong magnetic order, or give one to a crystal that really has none."], "caution": "Some of these results are doubtful; see the notes after them.", "structure": {"cell": {"a": 9.201, "b": 3.915, "c": 15.305}, "sites": [["In", "4c", 0.0411, 0.25, 0.1734], ["V", "4c", 0.3445, 0.25, 0.9464], ["Br", "4c", 0.2221, 0.25, 0.792], ["Br", "4c", 0.327, 0.25, 0.5], ["Br", "4c", 0.4744, 0.25, 0.1027]], "relaxed_in": "r²SCAN+U+rVV10 (U = 1 eV on V)", "starting_structure": "a guess, made by putting other elements into another crystal's structure, and relaxing or resizing it with learned potentials"}, "values": {"neel_temperature_K": null, "mean_field_temperature_K": 37, "curie_weiss_temperature_K": -22, "model_keeps_the_order": true, "magnon_bandwidth_meV": 7.6, "fastest_magnon_speed_km_per_s": 2.1, "mean_spins_with_what_they_induce_μB": {"V": 3.0}, "chief_couplings": [{"pair": "V–V", "distance_Å": 3.84, "neighbours": 2, "spins": "opposed", "J_meV": -3.81}, {"pair": "V–V", "distance_Å": 3.91, "neighbours": 2, "spins": "parallel", "J_meV": 0.94}]}, "ground_state": {"method": "r²SCAN+U+rVV10", "program": "dft", "energy_above_hull_meV_per_atom": 8, "magnetic_order": "antiferromagnetic"}, "notes_on_the_results": {"notes": ["They are fitted to E = −Σ J e·e over pairs of unit vectors, so a positive J favours parallel spins. There are 4 couplings, out to 7.6 Å, which take in those of longer bonds. Of the couplings, 2 are too small to tell from none, and taken as none. The fit has no separate term for one bond within that reach, at 6.74 Å, so its coupling is either missing or taken in by others. The fit misses the energies by 0.18 meV per spin, where those energies span 8.1 meV per spin. So large a misfit could hide weak couplings that matter, so the results are rough.", "All of one atom's couplings add up to: V +9.51 meV. In such a sum each counts as positive where it favours this order. In the model, parallel spins lie 7.6 meV per spin above this order, with the structure held.", "In the model this order is stable against every small turn, so no spiral, canting or other order lies lower.", "In a classical Monte Carlo (UppASD) it orders at 0.99 K, against 37 K in mean field. Its couplings of over a twentieth of the strongest join the spins only into chains. The Monte Carlo's figure then rests on what little holds the order together, and on the shape of the sample that was simulated, so it isn't given as a value. Whether and where the real crystal orders would also depend on quantum fluctuations and on the anisotropy, which is left out.", "The magnons are from linear spin-wave theory without anisotropy. The long waves' speed in the slowest direction couldn't be settled."]}, "run_times": {"this_property": ["r²SCAN+U+rVV10 single point, 3 runs (20 atoms, 20 k-points, spin-polarised): 42 to 60 s each on 4 vCPUs (Intel Xeon), summing to 2.7 min.", "r²SCAN+U+rVV10 single point, 7 runs (spin-polarised): from 12 s (40 atoms, 12 k-points) to 26 s (40 atoms, 10 k-points) on 16 vCPUs, summing to 2.2 min.", "UppASD, classical Heisenberg Monte Carlo temperature scan with the model's ground state and spin waves (4 spins and 8 couplings per cell, supercells of some thousands of spins): 26 s on 16 vCPUs (AMD EPYC).", "Together these used 53 vCPU-minutes."]}}